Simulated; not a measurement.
{"formula": "NiO", "space_group": "Fm-3m", "property": "the electronic permittivity and Born charges in a chosen functional, on the same structure", "method": {"name": "the electrons' response, starting from the crystal as relaxed in r²SCAN+U (U = 2.4 eV on Ni)", "program": "our DFT code", "settings": {"functional": "pbesol"}, "run_in": "PBEsol", "as_run": ["Our DFT code calculated the response to a field by perturbation theory in PBEsol, on the structure from r²SCAN+U, in its magnetic order and averaged over that order's domains."], "by_quantity": ["birefringence: PBEsol, on the structure from r²SCAN+U, of the electrons alone, at long wavelengths; in size", "electronic permittivity: PBEsol, on the structure from r²SCAN+U", "refractive index: PBEsol, on the structure from r²SCAN+U, of the electrons alone, at long wavelengths"], "in_general": "Perturbation theory in the chosen functional, with no U, gives the electrons' response to a uniform field, with local fields and exchange and correlation. The structure and magnetic order stay the ground state's, so a difference between functionals is the electrons' alone. Against about 20 crystals' measurements, the mean permittivity in PBEsol was typically 10% high, in r²SCAN 4% high and in HSE06 2% off, more at narrow gaps. Our DFT code, or in a repeat VASP, gives the permittivity and the Born charges, and our own scripts impose the crystal's symmetry and the charges' sum rule, and take square roots for the indices."}, "values": {"electronic_permittivity_in_PBEsol": 21.16, "refractive_index_in_PBEsol": 4.6, "birefringence_in_PBEsol": 0}, "structure": {"cell": {"a": 4.183}, "sites": [["Ni", "4a", 0, 0, 0], ["O", "4b", 0.5, 0.5, 0.5]], "relaxed_in": "r²SCAN+U (U = 2.4 eV on Ni)", "starting_structure": "a measured one from the Crystallography Open Database"}, "notes_on_the_results": {"notes": ["Our DFT code calculated the response to a field by perturbation theory in PBEsol, on the structure from r²SCAN+U, in its magnetic order and averaged over that order's domains.", "Electronic permittivity ε∞, with the ions held: 21.16. Well below the gap and above the vibrations, the mean gives a refractive index of 4.600.", "Born charges in e, as means over directions: Ni +2.37, O −2.37."]}, "run_times": {"this_calculation": ["Our DFT code, PBEsol single point (4 atoms, 256 k-points, spin-polarised): 2 s on 4 vCPUs (Intel Xeon).", "Our DFT code, PBEsol DFPT permittivity and Born charges with their ground state (4 atoms, 256 k-points, 864-point k-mesh for the field's response in a reduced basis, spin-polarised): 1.7 min on 4 vCPUs (Intel Xeon).", "Together these used 6.9 vCPU-minutes."]}}